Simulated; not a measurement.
{"formula": "Ca2HfZrO6", "space_group": "P2_1/c", "property": "orbital make-up of the electronic states", "method": {"name": "r²SCAN, with Löwdin's projections of the states", "program": "our DFT code", "known_error": "In our tests on 61 crystals, our DFT code and VASP agreed within 0.05 eV on a centre and 1 point on a share nine times in ten, but another choice of orbitals often changes a share by 10 to 60% of itself, and typically moves a centre by 0.1 eV, or by 0.3 for an early metal's d and 0.7 for a metal's p."}, "notes": ["Our DFT code projects the states on free atoms' orbitals, made orthogonal by Löwdin's method, and our own script averages over energy, so counts and shares are approximate.", "A shell's centre is the mean energy of the middle 80% of its filled states, over all its element's atoms, and its marks are the means around their 10% and 90% points. Its count includes its share of the bonds, so a formally empty shell has one too.", "What a shell has below the lowest energy that is counted, as in the 2s bands of N, O and F, is left out, so its count can be short.", "Energies are from the valence-band top, and states are counted down to −12 eV. A shell may have gaps between its marks, so its centre is a mean and needn't be a level. Weight in a distant band can pull a mark far out, and the centre too.", "The shares of the highest filled and the lowest empty state are means over any states that are degenerate with them. Those within 0.3 eV can differ, since a flatter band nearby can outweigh that state.", "The rest of the states lies in shells that aren't named, such as most elements' outer s, or in no orbital, as between the atoms. Most metals' empty p shells aren't projected on, so their neighbours' counts and shares take in part of that weight.", "The empty d shell of Ca is projected on for the shares, and not for the counts.", "The d shell of Ca is wide enough to take in part of the neighbours' states, so its weight in the filled states can be too high.", "These states are calculated without spin–orbit coupling, which would split Hf 5d.", "The remaining notes are on the crystal's structure and ground state.", "The gap in r²SCAN is typically 20 to 30% too narrow, by our tests."], "values": {"filled_shells": {"Hf 5d": {"electrons_per_atom": 1.7, "centre_eV": -2.63, "lower_mark_eV": -3.5, "upper_mark_eV": -1.3}, "Zr 4d": {"electrons_per_atom": 1.8, "centre_eV": -2.63, "lower_mark_eV": -3.6, "upper_mark_eV": -1.2}, "O 2p": {"electrons_per_atom": 5.1, "centre_eV": -1.55, "lower_mark_eV": -3.3, "upper_mark_eV": -0.3}}, "shares_within_0.3_eV_of_the_valence_band_top_percent": {"O 2p": 95, "Ca 3d": 2, "the rest": 2}, "shares_within_0.3_eV_of_the_conduction_band_bottom_percent": {"Zr 4d": 54, "Hf 5d": 32, "Ca 3d": 8, "O 2p": 5, "the rest": 1}, "shares_of_the_highest_filled_state_percent": {"O 2p": 97, "Ca 3d": 1, "the rest": 2}, "shares_of_the_lowest_empty_state_percent": {"Zr 4d": 54, "Hf 5d": 35, "Ca 3d": 7, "O 2p": 4, "the rest": 1}}, "structure": {"cell": {"a": 5.567, "b": 5.753, "c": 9.737, "beta": 124.85}, "sites": [["Ca", "4e", 0.2367, 0.051, 0.7501], ["Hf", "2a", 0, 0, 0], ["Zr", "2d", 0.5, 0, 0.5], ["O", "4e", 0.1407, 0.2016, 0.4436], ["O", "4e", 0.2449, 0.6998, 0.444], ["O", "4e", 0.3549, 0.0401, 0.2489]], "relaxed_in": "r²SCAN", "starting_structure": "a calculated one from the Alexandria database"}, "ground_state": {"method": "r²SCAN", "program": "our DFT code", "energy_above_hull_meV_per_atom": 0, "magnetic_order": "none"}, "run_times": {"this_property": ["Our DFT code, r²SCAN single point with density of states, 2 runs (20 atoms, 100 k-points, 700-point k-mesh for the density of states): 47 to 51 s each on 16 vCPUs (AMD EPYC).", "Of these, the runs added for the analysis of the shells (methods run: r²SCAN) used 14 vCPU-minutes.", "Of these, the runs added for the analysis of the band edges (methods run: r²SCAN) used 13 vCPU-minutes.", "A calculation may also rest on runs that weren't added for it."]}}